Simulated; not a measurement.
{"material": "amorphous Al₆₅Ta₂₈Hf₇ oxide", "family": "amorphous high-κ oxides", "design": {"base": "Al", "second": "Hf", "second_percent": 7, "third": "Ta", "third_percent": 28, "fourth": null, "fourth_percent": 0, "nitrogen": 0}, "nominal_atomic_percent": {"Al": 23.09, "Hf": 2.49, "O": 64.48, "Ta": 9.95}, "method": "The learned potential PET-MAD-S 1.6 cooled 6 melts of about 100 atoms (starting temperature 4100 to 4500 K) at 91 to 99 K/ps, with its pressure corrected to DFT's, to 45% of their starting temperature, and then to 300 K in a few ps. r²SCAN+rVV10 then relaxed each glass's atoms and volume at 0 K. Springs kept the hot anions from pairing. So fast a quench leaves more disorder than a real glass has, and the composition may really crystallise or unmix. VASP then calculated the cells in r²SCAN+rVV10 at one k-point, without spin. A cell counts as relaxed if no force is over 0.15 eV/Å. A learned potential proposes how the ions follow a strain or a field, and directions in which it slides are pinned. That can leave one cell's modulus a fifth too high. The moduli are Voigt's averages, an upper bound. Neighbours are counted within 1.32 times the cation's usual distance to its three nearest anions, and their means are over the cations. The mean bond length averages each kind of bond's median. The formation energy is from the elements' crystals and molecules, whose runs had their own cutoff and k-meshes, with no correction. The electrons' responses are plain r²SCAN's. The spectrum is of independent electrons on a finer mesh, with the empty bands raised by HSE06's shift. Tauc's line is fitted where α is 30,000 to 200,000 per cm, and no gap is given where it ends well below the cells' lowest transitions. The index is at 633 nm, from ε∞ in a finite field, with that spectrum's dispersion.", "check_against_measurements": {"summary": "Against measurements on dense films and bulk glasses of oxides and oxynitrides, this method's mean error, and its root-mean-square error in a change, were: density 1% low and 5% (45 cases); Young's modulus 18% low and 21% (29 cases); index 1% high and 3% (34 cases); dielectric constant κ 3% low and 37% (76 cases); Tauc gap 13% low and 23% (31 cases, and 1 with no value). Over amorphous materials of all sorts, they were 1% high and 2% for 50 bond lengths, and 1% high and 13% for 53 coordination numbers. No formation energy or thermal conductivity was compared.", "properties": {"density": {"bar": "met", "least_change_taken_as_resolved": "12%"}, "Young's modulus": {"bar": "missed, with an error in a change of 21% (23% among films), against a bar of 11% and 64% for predicting no change", "least_change_taken_as_resolved": "26%"}, "refractive index": {"bar": "missed, with an error in a change of 4.1% among films, against a bar of 3.5% and 19% for predicting no change", "least_change_taken_as_resolved": "7%"}, "dielectric constant κ": {"bar": "missed, with an error in a change of 37% (45% among films), against a bar of 15% and 90% for predicting no change", "least_change_taken_as_resolved": "57%"}, "Tauc gap": {"bar": "missed, with an error in a change of 23%, against a bar of 9% and 39% for predicting no change", "least_change_taken_as_resolved": "26%"}, "mean bond length": {"bar": "missed, with an error in a change of 2.7% among films, against a bar of 2% and 22% for predicting no change", "least_change_taken_as_resolved": "4%"}, "mean coordination number": {"bar": "missed, with an error in a change of 13% (15% among films), against a bar of 10% and 69% for predicting no change", "least_change_taken_as_resolved": "17%"}}}, "density_g_per_cm3": {"mean": 5.286, "standard_error": 0.105, "cells": 6}, "youngs_modulus_gpa": {"mean": 120.475, "standard_error": 4.679, "cells": 6}, "refractive_index": {"mean": 1.819, "standard_error": 0.005, "cells": 4}, "static_dielectric_constant": {"mean": 10.062, "standard_error": 0.313, "cells": 4}, "tauc_gap_ev": {"mean": 5.012, "standard_error": 0.1, "cells": 4}, "mean_coordination": {"mean": 4.948, "standard_error": 0.053, "cells": 6}, "mean_bond_length_angstrom": {"mean": 1.879, "standard_error": 0.005, "cells": 6}, "formation_energy_ev_per_atom": {"mean": -3.175, "standard_error": 0.009, "cells": 6}, "reuss_lower_bound_on_youngs_modulus_gpa": 107.315, "neighbours": {"Al": {"O": {"number": 4.536, "median_distance_angstrom": 1.801}}, "Hf": {"O": {"number": 6.133, "median_distance_angstrom": 2.093}}, "O": {"Al": {"number": 1.618, "median_distance_angstrom": 1.801}, "Hf": {"number": 0.238, "median_distance_angstrom": 2.093}, "Ta": {"number": 0.868, "median_distance_angstrom": 1.966}}, "Ta": {"O": {"number": 5.6, "median_distance_angstrom": 1.966}}}, "spectrum": {"note": "Near and below the gap it includes the defect states that so fast a quench leaves.", "photon_energy_ev": [4.0, 4.5, 5.0, 5.5, 6.0, 6.5, 7.0, 7.5, 8.0], "epsilon_2": [0.0, 0.018, 0.055, 0.229, 0.661, 1.451, 2.324, 2.887, 3.024]}, "notes_on_the_results": {"remarks": ["HSE06's highest filled and lowest empty levels at Γ, which may be a defect's, lie 5.16, 4.60, 4.54, 3.99 eV apart in the cells. It puts the six levels on each side of the gap 1.14 eV further apart, on average, than r²SCAN does.", "Tauc's line is fitted to the cells' mean r²SCAN spectrum of independent electrons, raised by that much, where α is 30,000 to 200,000 cm⁻¹. α first reaches 10,000 cm⁻¹ at 5.15 eV and 100,000 cm⁻¹ at 6.05 eV.", "The cells' own indices are 1.810, 1.810, 1.821, 1.832, and those cells' mean density is 5.228 g/cm³."]}, "run_times": ["melt and quench on the learned potential PET-MAD-S 1.6 (with VASP's single points, to correct its pressure), 6 runs (99 to 101 atoms): 6,914 to 9,198 s each on 4 vCPUs (AMD EPYC).", "r²SCAN+rVV10 relaxation in VASP, 6 runs (99 to 101 atoms): 324 to 535 s each on 16 vCPUs (AMD EPYC, Intel Xeon).", "r²SCAN response to a field in VASP, 4 runs (99 to 101 atoms): 931 to 2,385 s each on 16 vCPUs (AMD EPYC, Intel Xeon).", "r²SCAN+rVV10 force constants in VASP, 4 runs (99 to 101 atoms): 547 to 1,205 s each on 16 vCPUs (AMD EPYC, Intel Xeon).", "r²SCAN+rVV10 elastic constants in VASP, 6 runs (99 to 101 atoms): 655 to 1,349 s each on 16 vCPUs (AMD EPYC, Intel Xeon).", "HSE06 levels in VASP, 4 runs (99 to 101 atoms): 144 to 292 s each on 16 vCPUs (AMD EPYC).", "r²SCAN optical spectrum in VASP, 4 runs (99 to 101 atoms): 625 to 1,012 s each on 16 vCPUs (AMD EPYC)."]}